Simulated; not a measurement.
{"formula": "YbNiCu4", "space_group": "F-43m", "property": "optical response and colour of a metal", "method": {"name": "r²SCAN", "program": "dft", "known_error": "In our tests on 21 metals, its reflectance near 633 nm missed the measured one by 4 percentage points in the median, but by 19 to 28 in copper, TiN and AuAl₂, and in an earlier test by 38 in VN."}, "notes": ["The spectrum is that of independent particles, without local fields or spin–orbit coupling. The free electrons' damping isn't calculated, but taken as 0.1 eV. The transitions between bands are smeared by 0.1 eV, and their lifetimes, which would smooth peaks and dips, are left out.", "A reflectance is a flat surface's at normal incidence, and the colour is that of its mirror reflection in daylight. They and ε are means over polarisations. The film is free-standing and has that mean ε, and the sunlight is AM1.5G. The sphere is far smaller than the wavelength, and a value for a range is a mean over photon energy. The dip is the lowest clear local minimum from 390 to 750 nm, and its place is only rough.", "r²SCAN puts the filled d bands of Cu too high, so any transitions from them begin too low, in a true metal by some tenths of an eV. Correlation, which makes the electrons of a narrow f band heavier, is left out, so the real plasma energies are probably lower. r²SCAN misplaces the f levels of Yb, so the transitions from or to them are unreliable.", "The lowest plasmon is taken as the first energy at which ε₁ rises through zero with an ε₂ under 2, or under 5 if that zero is sharp. The strongest peak of energy loss can lie far higher. Over 8 eV ε₁ often grazes zero, so the plasmon can be many eV wide, and another zero could have counted. Its energy hasn't been tested against measurement.", "The remaining notes are on the crystal's structure and ground state.", "A real form can lie above another if it is made at high pressure or temperature. DFT can also misrank two forms, as r²SCAN puts rutile above anatase, and hcp Co above bcc.", "r²SCAN binds trivalent Yb too weakly, by about 0.6 eV for each Yb atom beyond its usual error, and divalent YbCl₂ by 0.4, in our tests against measurement. It also puts Yb's filled 4f levels too high, which narrows the gap of a compound of divalent Yb or closes it."], "caution": "The crystal's structure or ground state is in some doubt; see the notes after the results.", "structure": {"cell": {"a": 6.901}, "sites": [["Yb", "4a", 0, 0, 0], ["Ni", "4c", 0.25, 0.25, 0.25], ["Cu", "16e", 0.6239, 0.6239, 0.6239]], "relaxed_in": "r²SCAN", "starting_structure": "a calculated one from the Materials Project"}, "values": {"unscreened_plasma_energy_of_free_electrons_eV": 3.7, "lowest_plasmon_eV": 10.36, "interband_onset_eV": null, "reflectance_percent": {"450 nm": 51, "550 nm": 71, "633 nm": 70, "650 nm": 67}, "permittivity_at_633_nm": {"ε1": -15, "ε2": 27}, "dip_in_reflectance": {"wavelength_nm": 720, "reflectance_percent": 59}, "interband_ε2": {"0.5 eV": 119, "0.75 eV": 49, "1 eV": 33, "1.25 eV": 49, "1.5 eV": 30, "2 eV": 24, "3 eV": 9.1, "5 eV": 8.2}, "plasmonic_quality_−ε1/ε2_at_633_nm": 0.55, "colour_CIELAB": {"L*": 87, "a*": -5, "b*": 15, "C*": 15}, "sunlight_absorbed_by_an_opaque_piece_percent": 34, "daylight_through_a_10_nm_film_percent": 26, "absorption_of_a_small_sphere_in_water_um2_per_um3": {"400 to 700 nm": 21, "700 to 1350 nm": 4.3}, "mean_interband_ε2_from_800_to_2500_nm": 50}, "ground_state": {"method": "r²SCAN", "program": "dft", "energy_above_hull_meV_per_atom": 108, "magnetic_order": "none"}, "notes_on_the_results": {"notes": ["The mean ε₁ first rises through zero at 0.31 eV, but with an ε₂ of 149 that is too damped to count as a plasmon. The lowest zero that is sharp, or has little loss, is the plasmon at 10.36 eV.", "Up to 8 eV, the mean ε₂ of the transitions between bands has local peaks of 135 at 0.4 eV and 50 at 1.3 eV. It is already over 1 at 0.3 eV, the lowest energy that is looked at, so no onset is given. A clear window, in which it stays under 1 just above the plasmon, is looked for only where the plasmon lies under 5 eV.", "The absorption of a small sphere of it in water has no strong, clear peak between 0.5 and 5 eV, but rises to 60 μm² per μm³ by 5 eV. The sphere's plasmon needs ε₁ near −3.5 and a small ε₂.", "The remaining notes are on the crystal's structure and ground state.", "Another structure of this formula, one built by analogy with a form of HoNiCu₄, in space group P-6m2, lies 108 meV per atom below the crystal.", "Spin–orbit coupling takes the ground state's density of states at the Fermi level from 0.58 to 1.12 per eV per atom. So large a change may come from a sharp peak, and is then unreliable."]}, "run_times": {"this_property": ["r²SCAN single point with independent-particle optics (6 atoms, 9×9×9 k-mesh, 37 empty bands): 2.8 min on 4 vCPUs (AMD EPYC)."]}}